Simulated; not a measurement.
{"formula": "ZrZn", "space_group": "Pm-3m", "property": "optical response and colour of a metal", "method": {"name": "r²SCAN", "program": "dft", "known_error": "In our tests on 21 metals, its reflectance near 633 nm missed the measured one by 4 percentage points in the median, but by 19 to 28 in copper, TiN and AuAl₂, and in an earlier test by 38 in VN."}, "notes": ["The spectrum is that of independent particles, without local fields or spin–orbit coupling. The free electrons' damping isn't calculated, but taken as 0.1 eV. The transitions between bands are smeared by 0.1 eV, and their lifetimes, which would smooth peaks and dips, are left out.", "A reflectance is a flat surface's at normal incidence, and the colour is that of its mirror reflection in daylight. They and ε are means over polarisations. The film is free-standing and has that mean ε, and the sunlight is AM1.5G. The sphere is far smaller than the wavelength, and a value for a range is a mean over photon energy. The dip is the lowest clear local minimum from 390 to 750 nm, and its place is only rough.", "The lowest plasmon is taken as the first energy at which ε₁ rises through zero with an ε₂ under 2, or under 5 if that zero is sharp. The strongest peak of energy loss can lie far higher. Over 8 eV ε₁ often grazes zero, so the plasmon can be many eV wide, and another zero could have counted. Its energy hasn't been tested against measurement."], "values": {"unscreened_plasma_energy_of_free_electrons_eV": 2.04, "lowest_plasmon_eV": 15.21, "interband_onset_eV": null, "reflectance_percent": {"450 nm": 51, "550 nm": 58, "633 nm": 57, "650 nm": 55}, "permittivity_at_633_nm": {"ε1": 8.7, "ε2": 30}, "dip_in_reflectance": {"wavelength_nm": 440, "reflectance_percent": 50}, "interband_ε2": {"0.5 eV": 57, "0.75 eV": 41, "1 eV": 29, "1.25 eV": 23, "1.5 eV": 20, "2 eV": 30, "3 eV": 18, "5 eV": 6.2}, "colour_CIELAB": {"L*": 80, "a*": -3, "b*": 5, "C*": 6}, "sunlight_absorbed_by_an_opaque_piece_percent": 45, "daylight_through_a_10_nm_film_percent": 17, "absorption_of_a_small_sphere_in_water_um2_per_um3": {"400 to 700 nm": 12, "700 to 1350 nm": 4.6}, "mean_interband_ε2_from_800_to_2500_nm": 32}, "structure": {"cell": {"a": 3.323}, "sites": [["Zr", "1a", 0, 0, 0], ["Zn", "1b", 0.5, 0.5, 0.5]], "relaxed_in": "r²SCAN", "starting_structure": "a calculated one from the Open Quantum Materials Database"}, "ground_state": {"method": "r²SCAN", "program": "dft", "energy_above_hull_meV_per_atom": 0, "magnetic_order": "none"}, "notes_on_the_results": {"notes": ["The mean ε₁ first rises through zero at 0.22 eV, but with an ε₂ of 110 that is too damped to count as a plasmon. The lowest zero that is sharp, or has little loss, is the plasmon at 15.21 eV.", "Up to 8 eV, the mean ε₂ of the transitions between bands has local peaks of 30 at 2.0 eV and 12 at 7.7 eV. It is already over 1 at 0.3 eV, the lowest energy that is looked at, so no onset is given. A clear window, in which it stays under 1 just above the plasmon, is looked for only where the plasmon lies under 5 eV.", "The absorption of a small sphere of it in water has no strong, clear peak between 0.5 and 5 eV, but rises to 76 μm² per μm³ by 5 eV. The sphere's plasmon needs ε₁ near −3.5 and a small ε₂.", "The remaining notes are on the crystal's structure and ground state.", "The crystal's relaxation began in space group P4/mmm with 2 atoms in the primitive cell, and ended within 0.03 Å of the higher symmetry of space group Pm-3m."]}, "run_times": {"this_property": ["r²SCAN single point with independent-particle optics (2 atoms, 1,458 k-points, 30 bands, k·p interpolation between the k-points): 12 s on 4 vCPUs (AMD EPYC)."]}}